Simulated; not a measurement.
{"formula": "Ba2MgC6O6N6", "space_group": "R-3", "property": "band gap under pressure", "method": {"name": "r²SCAN, from cells of slightly less and more volume with the shape and atoms relaxed, at 0 K", "program": "dft", "known_error": "In our tests of r²SCAN on nine mostly stiff crystals without moments, the gap's dE/d ln V was on average 1.0 eV from the measured one and its dE/dP 7 meV per GPa, though a soft crystal's error per GPa can be many times that."}, "notes": ["The remaining notes are on the crystal's structure and ground state.", "The gap in r²SCAN is typically 20 to 30% too narrow, by our tests."], "caution": "Some of these results are doubtful; see the notes after them.", "structure": {"cell": {"a": 6.986, "c": 16.975}, "sites": [["Ba", "6c", 0, 0, 0.216], ["Mg", "3a", 0, 0, 0], ["C", "18f", 0.0583, 0.2121, 0.5896], ["O", "18f", 0.0265, 0.7772, 0.0778], ["N", "18f", 0.0595, 0.219, 0.4101]], "relaxed_in": "r²SCAN", "starting_structure": "a measured one from the Crystallography Open Database"}, "values": {"gap_slope_with_pressure_meV_per_GPa": -0.7, "gap_slope_with_log_volume_eV": 0.05, "least_direct_gap_slope_with_log_volume_eV": 0.05, "hydrostatic_bulk_modulus_GPa": 64.6}, "ground_state": {"method": "r²SCAN", "program": "dft", "energy_above_hull_meV_per_atom": 2, "band_gap_eV": 4.75, "magnetic_order": "none"}, "notes_on_the_results": {"notes": ["With 2% less and more volume (steps of 0.02 in ln V), and the shape and atoms relaxed, the pressure changes by +1.36 and −1.22 GPa, which is a bulk modulus of 64.6 GPa. Each 1% of volume changes a by 0.16% and c by 0.67%.", "The r²SCAN gap changes by −2 meV when squeezed and by 0 meV when stretched, so dE/d ln V is 0.05 eV and dE/dP is −0.7 meV per GPa. The two sides differ, so that slope is rough.", "The gap stays direct, so the least direct gap has nearly the same slope.", "A slope of under 1 eV in the volume is within the method's error, so even its sign is unsure."]}, "run_times": {"this_property": ["r²SCAN relaxation in a fixed cell, 5 runs (21 atoms, 162 k-points): from 9 s (3 steps) to 15 s (7 steps) on 16 vCPUs (AMD EPYC), summing to 58 s.", "r²SCAN single point with band energies, 2 runs (21 atoms, 50 k-points, bands at 39 k-points): 7 to 8 s each on 16 vCPUs (AMD EPYC).", "r²SCAN single point with band energies (21 atoms, 50 k-points, bands at 15 k-points): 7 s on 4 vCPUs (AMD EPYC).", "Together these used 20 vCPU-minutes."]}}